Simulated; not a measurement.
{"formula": "Sn2P2S6", "space_group": "Pc", "property": "relaxed structure and ground state", "method": {"name": "vdW-DF3-opt2", "program": "VASP 6.6.1", "in_general": "The crystal is relaxed with density functional theory in VASP, a plane-wave PAW code, using vdW-DF3-opt2, a nonlocal van der Waals functional, with spin. DFT starts from a learned potential's guess (PET-MAD or PET-OMat) where that lies near the starting structure, and from the starting structure too where the guess goes far. A few collinear magnetic orders are tried wherever a moment survives, and the relaxation keeps the starting symmetry unless such an order lowers it. All this is at 0 K, for perfectly ordered crystals, without zero-point energy, spin–orbit coupling or a Hubbard U. VASP gives the energies, forces and stresses, and our own optimiser moves the atoms and the cell, with the stress corrected for the finite cutoff."}, "notes": ["Its formula, as written here, counts as 2 formula units."], "values": {"volume_Å3_per_atom": 22.67, "density_g_per_cm3": 3.6, "formation_energy_eV_per_atom": -0.407, "band_gap_eV": 1.68, "least_direct_gap_eV": 1.87, "magnetic_order": "none"}, "structure": {"cell": {"a": 6.561, "b": 7.439, "c": 11.24, "beta": 124.24}, "sites": [["Sn", "2a", 0, 0.1228, 0], ["Sn", "2a", 0.4399, 0.3684, 0.504], ["P", "2a", 0.0706, 0.363, 0.6607], ["P", "2a", 0.3313, 0.1426, 0.795], ["S", "2a", 0.1051, 0.0553, 0.2831], ["S", "2a", 0.3026, 0.4442, 0.1702], ["S", "2a", 0.4853, 0.0585, 0.688], ["S", "2a", 0.5737, 0.2471, 0.9943], ["S", "2a", 0.8312, 0.2497, 0.4636], ["S", "2a", 0.9063, 0.4484, 0.7599]], "relaxed_in": "vdW-DF3-opt2", "starting_structure": "a measured one from the Crystallography Open Database", "before_relaxation": {"space_group": "Pc", "cell": {"a": 6.513, "b": 7.488, "c": 11.31, "beta": 124}, "sites": [["Sn", "2a", 0, 0.1144, 0], ["Sn", "2a", 0.4363, 0.3755, 0.5009], ["P", "2a", 0.0682, 0.3608, 0.6566], ["P", "2a", 0.322, 0.1447, 0.7904], ["S", "2a", 0.0979, 0.052, 0.278], ["S", "2a", 0.2975, 0.4483, 0.1672], ["S", "2a", 0.4813, 0.0633, 0.6877], ["S", "2a", 0.5606, 0.2437, 0.9879], ["S", "2a", 0.8361, 0.2511, 0.4628], ["S", "2a", 0.8992, 0.4462, 0.7518]]}}, "measured": ["Measured at an unlisted temperature: a = 6.513 Å, b = 7.488 Å, c = 11.310 Å and β = 124.00° (Zeitschrift für Naturforschung B 29, 312, 1974; COD 7222638). The relaxed volume is 0.8% smaller. In the measured cell, the relaxed fractional coordinates put every atom within 0.08 Å of its measured place."], "notes_on_the_results": {"notes": ["Relaxed Sn₂P₂S₆ (its formula unit is taken as SnPS₃): space group Pc, 20 atoms in the primitive cell, 22.67 Å³ per atom, 3.60 g/cm³", "Neighbours: Sn1 and Sn2 have 8 S at 2.84 to 3.41 Å [1 more S at 3.86 to 3.91 Å]. P1 and P2 have 3 S at 2.04 to 2.06 Å and 1 P at 2.23 Å. S1 and S3 have 1 P at 2.04 to 2.06 Å and 3 Sn at 2.90 to 3.26 Å. S2 has 1 P at 2.05 Å and 3 Sn (1 at 2.85, 1 at 3.01 and 1 at 3.38 Å). S4 and S5 have 1 P at 2.04 Å and 2 Sn at 2.91 to 3.01 Å. S6 has 1 P at 2.04 Å and 3 Sn (1 at 2.84, 1 at 3.29 and 1 at 3.41 Å). The shortest Sn–P distance is 3.39 Å.", "DFT ends in this structure both from the starting structure and from a learned potential's guess.", "Formation energy: −0.407 eV per atom, from white Sn (space group I4_1/amd; vdW-DF3-opt2 puts this form 13 meV per atom lower than grey Sn), black P (space group Cmce; measured enthalpies usually start from red P or else from white P, which lies higher) and orthorhombic S₈ (space group Fddd).", "Magnetism: no moments survive from a start with parallel spins.", "Band gap (vdW-DF3-opt2): 1.68 eV, indirect, from a point near k = (0, 0.33, 0) to a point near k = (0.5, 0.29, 0). The least direct gap is 1.87 eV, at a point near k = (0.4, 0, −0.62). Here k is in the reciprocal axes of the conventional cell."]}, "run_times": {"this_calculation": ["VASP, vdW-DF3-opt2 single point, 2 runs (20 atoms, 12 k-points, spin-polarised, light settings): 58 to 69 s each on 32 vCPUs.", "The learned potential PET-OMat, finite-difference Hessian to precondition DFT's relaxation, 3 runs (20 atoms): 11 to 17 s each on 4 vCPUs, summing to 39 s.", "VASP, vdW-DF3-opt2 relaxation, 3 runs (20 atoms): from 3.1 min (8 k-points, 4 steps) to 8.9 min (12 k-points, 9 steps) on 32 vCPUs, summing to 16 min.", "VASP, vdW-DF3-opt2 single point with band energies (20 atoms, 24 k-points, bands at 131 k-points): 5.0 min on 32 vCPUs (Intel Xeon).", "Together these used 12 vCPU-hours."]}}